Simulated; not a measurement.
{"formula": "Rb3La2AcSe6", "space_group": "C2/m", "property": "relaxed structure and formation energy", "method": {"name": "r²SCAN+rVV10", "program": "dft", "known_error": "On compounds with a large volume per atom in our tests, it missed measured formation enthalpies by 0.06 eV per atom and volumes by 1.7% on average."}, "notes": ["A learned potential took the relaxation's first steps, and DFT finished it. No distortion of lower symmetry was looked for, except any that an order of spins or orbitals brings, so the crystal may be unstable against one.", "The values with spin–orbit coupling rest on a further run, with no atom moved. All the others leave it out.", "The hull is built from a list of measured and predicted phases of these elements, in the same method. Most of those were relaxed by a learned potential and then loosely by DFT, which in a few left the potential's cell as it was.", "A label such as Rb1 counts that element's sites, in the structure's order.", "The formation energy is relative to bcc Rb, double hcp La, fcc Ac and trigonal Se.", "Our list of phases has no other structure of this formula, so none was compared.", "Actinium has no stable isotope, so this crystal is radioactive.", "The gap in r²SCAN+rVV10 is typically 20 to 30% too narrow, by our tests.", "With spin–orbit coupling a gap in r²SCAN+rVV10 is usually too narrow, so it needn't be nearer the real one than the gap without."], "structure": {"cell": {"a": 7.771, "b": 13.461, "c": 8.305, "beta": 108.19}, "sites": [["Rb", "2a", 0, 0, 0], ["Rb", "4g", 0, 0.3343, 0], ["La", "4h", 0, 0.1667, 0.5], ["Ac", "2d", 0, 0.5, 0.5], ["Se", "4i", 0.2284, 0, 0.7068], ["Se", "8j", 0.2393, 0.3297, 0.7069]], "relaxed_in": "r²SCAN+rVV10", "before_relaxation": {"source": "a calculated one from the Alexandria database", "space_group": "C2/m", "cell": {"a": 7.831, "b": 13.562, "c": 8.422, "beta": 108.06}, "sites": [["Rb", "2a", 0, 0, 0], ["Rb", "4g", 0, 0.3338, 0], ["La", "4h", 0, 0.1667, 0.5], ["Ac", "2d", 0, 0.5, 0.5], ["Se", "4i", 0.2272, 0, 0.7034], ["Se", "8j", 0.2381, 0.3297, 0.7033]]}}, "values": {"formation_energy_eV_per_atom": -2.087, "energy_above_hull_meV_per_atom": 2, "cohesive_energy_eV_per_atom": 4.67, "band_gap_eV": 2.65, "gap_is_direct": false, "least_direct_gap_eV": 2.82, "density_g_per_cm3": 4.97, "volume_Å3_per_atom": 34.39, "magnetic_order": "none", "formation_energy_with_spin_orbit_eV_per_atom": -2.086, "band_gap_with_spin_orbit_eV": 2.52, "least_direct_gap_with_spin_orbit_eV": 2.75, "dimensions_of_bonding": 3, "is_polar": false, "nearest_neighbours_Å": {"La–Se": 3.04, "Ac–Se": 3.11, "Rb–Se": 3.43}, "neighbours": {"Rb1": "6 Se (2 at 3.43 and 4 at 3.49 Å) [RbSe₆ octahedron, angles 80 to 100°]", "Rb2": "6 Se (2 at 3.44 and 4 at 3.49 Å) [RbSe₆ octahedron, angles 80 to 100°]", "La": "6 Se at 3.04 Å [LaSe₆ octahedron, angles 85 to 94°]", "Ac": "6 Se at 3.11 Å [AcSe₆ octahedron, angles 85 to 95°]", "Se1": "2 La at 3.04 Å, 1 Ac at 3.11 Å and 3 Rb (1 at 3.43 and 2 at 3.49 Å)", "Se2": "2 La at 3.04 Å, 1 Ac at 3.11 Å and 3 Rb (1 at 3.44 and 2 at 3.49 Å)"}, "lowest_mixture_of_other_formulas": [{"formula": "RbLaSe2", "space_group": "R-3m", "share_of_atoms": 0.667, "formation_energy_eV_per_atom": -2.088, "structure_is_from": "the Materials Project"}, {"formula": "RbAcSe2", "space_group": "R-3m", "share_of_atoms": 0.333, "formation_energy_eV_per_atom": -2.092, "structure_is_by_analogy": true}], "energy_above_that_mixture_meV_per_atom": 2}, "notes_on_the_results": {"notes": ["Through its 6 Se, La shares edges with 3 La and 3 Ac. Through its 6 Se, Ac shares edges with 6 La. That count leaves out Rb.", "No moments survive from a start with parallel spins.", "The band gap is indirect, from Γ to the zone-boundary point k = (0, 1, 0). The least direct gap lies at the zone-boundary point k = (0.5, 0.5, −0.5). Here k is in the reciprocal axes of the conventional cell."]}, "run_times": {"relaxation_and_ground_state": ["The learned potential PET-MAD, first guess at the structure, which DFT may not use (12 atoms): 14 s on 4 vCPUs (AMD EPYC).", "r²SCAN+rVV10 single point, 2 runs (12 atoms, 3×3×3 k-mesh): 47 s and 1.9 min (spin-polarised) on 4 vCPUs (Intel Xeon).", "r²SCAN+rVV10 single point (12 atoms, 100 k-points): 29 s on 16 vCPUs (Intel Xeon).", "r²SCAN+rVV10 relaxation (12 atoms, 3×3×3 k-mesh, 5 steps): 78 s on 16 vCPUs (Intel Xeon).", "r²SCAN+rVV10 single point with band energies, 3 runs (12 atoms, 3×3×3 k-mesh): from 24 s (bands at 41 k-points) to 31 s (bands at 45 k-points) on 16 vCPUs (Intel Xeon), summing to 85 s.", "r²SCAN+rVV10+SOC single point with band energies, 2 runs (12 atoms, 3×3×3 k-mesh): 54 s (bands at 11 k-points) and 18 min (with a search for the band edges over many further k-points) on 16 vCPUs.", "Together these used 6.0 vCPU-hours."]}}